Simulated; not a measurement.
{"material": "amorphous Y₂O₃", "defect": "Co in place of Y", "method": "These results are calculated by density functional theory, in the hybrid HSE06 unless a key names another functional. The film is modelled by 6 periodic cells, with no surface, which were chosen from 12 for a low energy and a wide gap. First the learned potential PET-MAD-S 1.6 quenched them from the melt at about 600 K/ps, with springs to keep hot anions from pairing. r²SCAN then aged each by keeping whichever of over 100 local disturbances lowered it, and r²SCAN+rVV10 relaxed it to zero stress. Plain r²SCAN then relaxed its atoms once more. Each site is a random Y atom of a cell. The film only relaxes about the defect, and isn't melted or annealed with it, so an impurity that was there during growth may be bonded otherwise. Our plane-wave PAW DFT code relaxed each charge at fixed volume and spin, first in r²SCAN (500 eV) from distorted starts and from the neighbouring charges' structures, and then in HSE06 (450 eV) from the best of those, at the k-point (¼, ¼, ¼), with Γ too for the band edges. Spin–orbit coupling and zero-point motion are left out. Charged cells have Kumagai and Oba's correction, and vertical levels that of Gake et al., both in our own code, with the film's dielectric constants from perturbation theory in r²SCAN, at Γ in one to three of its cells.", "known_error": "In our tests, mostly on vacancies, H and main-group guests in oxides and nitrides, a site's thermodynamic level in HSE06 moved by 0.05 eV in VASP at the same structures (root mean square), by 0.2 in a cell four times as large, and by 0.2 with 60% more starts, which moved a mean of six sites by 0.1. Most hardly moved, and a few by 1 eV or more. Those starts moved HSE06's vertical levels by 0.4 eV, and formation energies in both HSE06 and r²SCAN by 0.2, apart from two sites in Si₃N₄. Where we compared them, HSE06's gaps of such cells lay from about 1.5 eV under measured ones (SiO₂ and AlN) to about 1 over (Nb₂O₅), so whether a level near an edge is in a real film's gap isn't settled.", "check_against_measurements": "In HSE06, eleven vertical levels in amorphous oxides were 0.9 eV from measured absorption, photoemission and detrapping energies (root mean square), which misses our bar of 0.6, though an absorption also has the attraction that these leave out. The error in a change was 1.2 eV, against 2.1 for predicting none. HSE06's thermodynamic levels in two silicate glasses failed against redox potentials in melts: under 80% of pairs were in order, and changes were worse than predicting none. A melt compensates each charge and these cells don't, and the errors follow the defect's charge, by about 1 eV for each unit.", "definitions": "A level is the Fermi level at which two relaxed charges are equal in energy, whatever barrier lies between them. A vertical level keeps the atoms of its first charge, and has no attraction between electron and hole. Each method's edges are its own highest filled and lowest empty levels of the same cell with nothing added. They can be tail states, and they and the film's own traps can lie on the miscoordinated atoms that a fast quench leaves. U is the level at which a charge gains an electron less that at which it loses one. It is given only at sites where every carrier is on or beside the defect, and the spin on the Co changes in both steps with no bond between anions made or broken, so its mean needn't be the difference of the mean levels. A carrier counts as spread if under about half of it lies in a sphere of 15 atoms' volume. So small a cell can't hold a shallow, hydrogen-like state. A state with no unpaired electron is spin-restricted. Each method has its own state of each charge, which is the lowest that it found, except that one with a spread carrier has to be 0.7 eV lower to count, and one with a carrier trapped elsewhere 0.5 eV. Charges that weren't tried can be lower, as the film itself can trap further carriers. A bond is any contact within 0.45 Å of the covalent radii's sum that no third atom bridges at over 80°. Formation energies have the Fermi level at the method's own valence edge, and exchange atoms with fcc Co and hcp Y. They leave out what the glass itself gained, where undoing the defect shows a gain. If the Co held all the change, its formal valence would be the charge plus 3.", "charges_tried": ["+1", "0", "−1", "−2"], "sites": 5, "further_sites_left_out_as_their_cells_began_to_crystallise_in_the_search": ["site 1 of 6"], "levels": [{"charges": "+1/0", "above_valence_edge_in_hse06_ev": {"mean": 0.67, "standard_deviation": 0.23, "sites": 5}, "below_conduction_edge_in_hse06_ev": {"mean": 4.48, "standard_deviation": 0.18, "sites": 5}, "above_valence_edge_by_site_in_hse06_ev": [0.82, 0.71, 0.92, 0.32, 0.59], "above_valence_edge_in_r2scan_ev": {"mean": 0.49, "standard_deviation": 0.19, "sites": 5}}, {"charges": "0/−1", "above_valence_edge_in_hse06_ev": {"mean": 1.91, "standard_deviation": 0.26, "sites": 5}, "below_conduction_edge_in_hse06_ev": {"mean": 3.25, "standard_deviation": 0.21, "sites": 5}, "above_valence_edge_by_site_in_hse06_ev": [2.01, 2.03, 2.22, 1.66, 1.61], "above_valence_edge_in_r2scan_ev": {"mean": 1.48, "standard_deviation": 0.25, "sites": 5}}, {"charges": "−1/−2", "above_valence_edge_in_hse06_ev": {"mean": 4.16, "standard_deviation": 0.32, "sites": 5}, "below_conduction_edge_in_hse06_ev": {"mean": 1.0, "standard_deviation": 0.32, "sites": 5}, "above_valence_edge_by_site_in_hse06_ev": [3.72, 4.63, 4.13, 4.22, 4.09], "above_valence_edge_in_r2scan_ev": {"mean": 3.12, "standard_deviation": 0.3, "sites": 5}}], "vertical_levels": [{"from_charge": "+1", "to_charge": "0", "above_valence_edge_in_hse06_ev": {"mean": 1.9, "standard_deviation": 0.28, "sites": 5}, "below_conduction_edge_in_hse06_ev": {"mean": 3.25, "standard_deviation": 0.25, "sites": 5}, "above_valence_edge_by_site_in_hse06_ev": [2.11, 1.81, 2.14, 1.46, 2.0]}, {"from_charge": "0", "to_charge": "+1", "above_valence_edge_in_hse06_ev": {"mean": -0.29, "standard_deviation": 0.07, "sites": 2}, "below_conduction_edge_in_hse06_ev": {"mean": 5.48, "standard_deviation": 0.02, "sites": 2}, "above_valence_edge_by_site_in_hse06_ev": [-0.24, null, -0.34, null, null], "notes_on_hse06": ["At 2 of the 5 sites it lies within the valence band.", "At 3 of the 5 sites there is no value, as a carrier lay away from the defect, the orbital nearest the gap wasn't the defect's, the changed state wasn't found on it, or a calculation failed. The mean leaves such sites out."]}, {"from_charge": "0", "to_charge": "−1", "above_valence_edge_in_hse06_ev": {"mean": 3.14, "standard_deviation": 0.31, "sites": 5}, "below_conduction_edge_in_hse06_ev": {"mean": 2.02, "standard_deviation": 0.27, "sites": 5}, "above_valence_edge_by_site_in_hse06_ev": [3.21, 3.24, 3.57, 2.88, 2.79]}, {"from_charge": "−1", "to_charge": "0", "above_valence_edge_in_hse06_ev": {"mean": 0.68, "standard_deviation": 0.24, "sites": 5}, "below_conduction_edge_in_hse06_ev": {"mean": 4.47, "standard_deviation": 0.18, "sites": 5}, "above_valence_edge_by_site_in_hse06_ev": [0.79, 0.83, 0.93, 0.44, 0.41]}, {"from_charge": "−1", "to_charge": "−2", "above_valence_edge_in_hse06_ev": {"mean": 5.39, "standard_deviation": 0.01, "sites": 2}, "below_conduction_edge_in_hse06_ev": {"mean": -0.22, "standard_deviation": 0.07, "sites": 2}, "above_valence_edge_by_site_in_hse06_ev": [5.4, null, null, null, 5.38], "notes_on_hse06": ["At 2 of the 5 sites it lies within the conduction band.", "At 3 of the 5 sites there is no value, as a carrier lay away from the defect, the orbital nearest the gap wasn't the defect's, the changed state wasn't found on it, or a calculation failed. The mean leaves such sites out."]}, {"from_charge": "−2", "to_charge": "−1", "above_valence_edge_in_hse06_ev": {"mean": 2.63, "standard_deviation": 0.17, "sites": 5}, "below_conduction_edge_in_hse06_ev": {"mean": 2.53, "standard_deviation": 0.21, "sites": 5}, "above_valence_edge_by_site_in_hse06_ev": [2.38, 2.75, 2.8, 2.67, 2.54]}], "u_by_charge_in_hse06_ev": {"0": {"mean": 1.23, "standard_deviation": 0.13, "sites": 5}, "−1": {"mean": 2.25, "standard_deviation": 0.41, "sites": 5}}, "states_in_hse06": [{"charge": "+1", "sites_by_where_its_carriers_lie": {"on or beside the defect": 5}, "sites_where_it_is_the_lowest_of_the_charges_tried_somewhere_in_the_gap": 5, "sites_by_unpaired_electrons": {"5": 3, "3": 2}, "sites_by_element_with_most_spin": {"Co": 5}, "spin_on_the_added_Co_where_the_state_has_unpaired_electrons": {"mean": 2.96, "standard_deviation": 0.5, "sites": 5}, "bonds_of_the_added_Co": {"O": {"mean_number": 4.4, "mean_length_angstrom": 1.84}}, "formation_energy_in_r2scan_ev": {"mean": 6.23, "standard_deviation": 0.48, "sites": 5}}, {"charge": "0", "sites_by_where_its_carriers_lie": {"on or beside the defect": 5}, "sites_where_it_is_the_lowest_of_the_charges_tried_somewhere_in_the_gap": 5, "sites_by_unpaired_electrons": {"4": 5}, "sites_by_element_with_most_spin": {"Co": 5}, "spin_on_the_added_Co_where_the_state_has_unpaired_electrons": {"mean": 3.15, "standard_deviation": 0.02, "sites": 5}, "bonds_of_the_added_Co": {"O": {"mean_number": 4.4, "mean_length_angstrom": 1.94}}, "formation_energy_in_r2scan_ev": {"mean": 6.72, "standard_deviation": 0.47, "sites": 5}}, {"charge": "−1", "sites_by_where_its_carriers_lie": {"on or beside the defect": 5}, "sites_where_it_is_the_lowest_of_the_charges_tried_somewhere_in_the_gap": 5, "sites_by_unpaired_electrons": {"3": 5}, "sites_by_element_with_most_spin": {"Co": 5}, "spin_on_the_added_Co_where_the_state_has_unpaired_electrons": {"mean": 2.72, "standard_deviation": 0.02, "sites": 5}, "bonds_of_the_added_Co": {"O": {"mean_number": 4.2, "mean_length_angstrom": 2.04}}, "formation_energy_in_r2scan_ev": {"mean": 8.2, "standard_deviation": 0.63, "sites": 5}}, {"charge": "−2", "sites_by_where_its_carriers_lie": {"on or beside the defect": 5}, "sites_where_it_is_the_lowest_of_the_charges_tried_somewhere_in_the_gap": 5, "sites_by_unpaired_electrons": {"2": 5}, "sites_by_element_with_most_spin": {"Co": 5}, "spin_on_the_added_Co_where_the_state_has_unpaired_electrons": {"mean": 2.02, "standard_deviation": 0.07, "sites": 5}, "bonds_of_the_added_Co": {"O": {"mean_number": 3.4, "mean_length_angstrom": 2.07}, "Y": {"mean_number": 0.4, "mean_length_angstrom": 2.9}}, "formation_energy_in_r2scan_ev": {"mean": 11.32, "standard_deviation": 0.86, "sites": 5}}], "film": {"cells": 6, "atoms_in_a_cell": {"O": 63, "Y": 42}, "atoms_of_all_its_cells_by_number_of_bonds_in_r2scan": {"O": {"3": 35, "4": 296, "5": 45, "6": 2}, "Y": {"5": 39, "6": 160, "7": 53}}, "density_in_r2scan_rvv10_g_per_cm3": 5.09, "static_dielectric_constant_in_r2scan": 17.94, "electronic_dielectric_constant_in_r2scan": 3.91, "gap_in_hse06_ev": 5.2, "gap_in_r2scan_ev": 4.19, "cells_found_to_trap_one_hole_stably_with_nothing_added_in_hse06": "6 of 6", "level_of_that_hole_above_valence_edge_in_hse06_ev": {"mean": 0.88, "standard_deviation": 0.12, "sites": 6}, "cells_found_to_trap_one_electron_stably_with_nothing_added_in_hse06": "6 of 6", "level_of_that_electron_above_valence_edge_in_hse06_ev": {"mean": 4.74, "standard_deviation": 0.13, "sites": 6}}, "run_times": ["a batch of r²SCAN relaxations in our DFT code, 163 runs (105 atoms): 16 to 1,345 s each on 16 vCPUs (AMD EPYC, Intel Xeon).", "a batch of r²SCAN single points in our DFT code, 6 runs (105 atoms): 10 to 14 s each on 16 vCPUs (AMD EPYC).", "a batch of HSE06 relaxations in our DFT code, 44 runs (105 atoms): 95 to 2,671 s each on 16 vCPUs (AMD EPYC, Intel Xeon).", "a batch of HSE06 single points in our DFT code, 12 runs (105 atoms): 34 to 2,281 s each on 16 vCPUs (AMD EPYC)."]}